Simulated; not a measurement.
{"formula": "CdZnTeSe", "space_group": "R3m", "property": "relaxed structure and formation energy", "method": {"name": "r²SCAN+rVV10", "program": "dft", "known_error": "On compounds with a large volume per atom in our tests, it missed measured formation enthalpies by 0.06 eV per atom and volumes by 1.7% on average. Its competing phases and elements may have used one too. Put on one zero, their energies agreed within 0.13 meV per atom in nine of ten, but about one magnetic run in fifty ended in another state."}, "notes": ["A learned potential took the relaxation's first steps, and DFT finished it. No distortion of lower symmetry was looked for, except any that an order of spins or orbitals brings, so the crystal may be unstable against one.", "The values with spin–orbit coupling rest on a further run, with no atom moved. All the others leave it out.", "The hull is built from a list of measured and predicted phases of these elements, in the same method. Most of those were relaxed by a learned potential and then loosely by DFT, which in a few left the potential's cell as it was.", "Without spin–orbit coupling, a narrow gap in r²SCAN+rVV10 of a compound of Sb, Te, Hg or Tl can be too wide as well as too narrow.", "With spin–orbit coupling a gap in r²SCAN+rVV10 is usually too narrow, so it needn't be nearer the real one than the gap without."], "values": {"formation_energy_eV_per_atom": -0.64, "energy_above_hull_meV_per_atom": 32, "cohesive_energy_eV_per_atom": 2.7, "band_gap_eV": 1.18, "gap_is_direct": true, "least_direct_gap_eV": 1.18, "density_g_per_cm3": 5.65, "volume_Å3_per_atom": 28.24, "magnetic_order": "none", "formation_energy_with_spin_orbit_eV_per_atom": -0.635, "band_gap_with_spin_orbit_eV": 0.94, "least_direct_gap_with_spin_orbit_eV": 0.94, "dimensions_of_bonding": 3, "is_polar": true, "nearest_neighbours_Å": {"Zn–Se": 2.44, "Zn–Te": 2.64, "Cd–Se": 2.65}, "neighbours": {"Cd": "3 Se at 2.65 Å and 1 Te at 2.81 Å [CdSe₃Te tetrahedron]", "Zn": "1 Se at 2.44 Å and 3 Te at 2.64 Å [ZnSeTe₃ tetrahedron]", "Te": "3 Zn at 2.64 Å and 1 Cd at 2.81 Å", "Se": "1 Zn at 2.44 Å and 3 Cd at 2.65 Å"}, "lowest_mixture_of_other_formulas": [{"formula": "CdTe", "space_group": "F-43m", "share_of_atoms": 0.5, "formation_energy_eV_per_atom": -0.517, "structure_is_from": "the Materials Project"}, {"formula": "ZnSe", "space_group": "F-43m", "share_of_atoms": 0.5, "formation_energy_eV_per_atom": -0.828, "structure_is_from": "the Materials Project"}], "energy_above_that_mixture_meV_per_atom": 32}, "structure": {"cell": {"a": 4.308, "c": 21.078}, "sites": [["Cd", "3a", 0, 0, 0], ["Zn", "3a", 0, 0, 0.4918], ["Te", "3a", 0, 0, 0.8666], ["Se", "3a", 0, 0, 0.3761]], "relaxed_in": "r²SCAN+rVV10", "before_relaxation": {"source": "a calculated one from the Alexandria database", "space_group": "R3m", "cell": {"a": 4.376, "c": 21.407}, "sites": [["Cd", "3a", 0, 0, 0], ["Zn", "3a", 0, 0, 0.492], ["Te", "3a", 0, 0, 0.8667], ["Se", "3a", 0, 0, 0.3762]]}}, "notes_on_the_results": {"notes": ["Through its 1 Te and 3 Se, Cd shares corners with 6 Cd (Cd–Se–Cd 109°) and 6 Zn. Through its 3 Te and 1 Se, Zn shares corners with 6 Cd and 6 Zn (Zn–Te–Zn 110°).", "The formation energy is relative to hcp Cd, hcp Zn, trigonal Te and trigonal Se.", "Another structure of this formula, one from the Materials Project in space group R3m too but with its atoms arranged differently, lies 73 meV per atom above the crystal.", "No moments survive from a start with parallel spins.", "The band gap is direct, at Γ."]}, "run_times": {"relaxation_and_ground_state": ["The learned potential PET-MAD, first guess at the structure, which DFT may not use (4 atoms): 10 s on 4 vCPUs (AMD EPYC).", "r²SCAN+rVV10 single point, 3 runs (4 atoms): from 7 s (108 k-points, spin-polarised) to 11 s (392 k-points) on 4 vCPUs, summing to 28 s.", "r²SCAN+rVV10 relaxation (4 atoms, 108 k-points, 6 steps): 18 s on 4 vCPUs (Intel Xeon Platinum 8375C).", "r²SCAN+rVV10 single point with band energies, 2 runs (4 atoms, 108 k-points): 7 s (bands at 3 k-points) and 11 s (bands at 68 k-points) on 4 vCPUs (AMD EPYC).", "r²SCAN+rVV10+SOC single point with band energies (4 atoms, 64 k-points, bands at 8 k-points): 9 s on 4 vCPUs (AMD EPYC).", "r²SCAN+rVV10+SOC single point with band energies (4 atoms, 64 k-points, with a search for the band edges over many further k-points): 7 s on 16 vCPUs (AMD EPYC).", "Together these used 7.4 vCPU-minutes."]}}